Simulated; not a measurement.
{"formula": "Ba4IrO6", "space_group": "R-3c", "property": "band gap and magnetic moments under pressure", "method": {"name": "r²SCAN, from cells of slightly less and more volume with the shape and atoms relaxed, at 0 K", "program": "The DFT code (and the DFT code for the ground state's spin–orbit coupling)", "known_error": "In our tests of r²SCAN on nine mostly stiff crystals without moments, the gap's dE/d ln V was on average 1.0 eV from the measured one and its dE/dP 7 meV per GPa, though a soft crystal's error per GPa can be many times that, and those tests say nothing of a magnet's slopes."}, "notes": ["The remaining notes are on the crystal's structure and ground state.", "The ground state's two gaps alone don't show whether spin–orbit coupling has inverted the bands.", "The magnetic orders were compared without spin–orbit coupling, which is strong on Ir, and can change which is lowest.", "r²SCAN can choose the wrong magnetic order, or give one to a crystal that really has none."], "caution": "Some of these results are doubtful; see the notes after them.", "structure": {"cell": {"a": 10.257, "c": 12.625}, "sites": [["Ba", "6a", 0, 0, 0.25], ["Ba", "18e", 0.3674, 0, 0.25], ["Ir", "6b", 0, 0, 0], ["O", "36f", 0.0219, 0.1764, 0.4065]], "relaxed_in": "r²SCAN", "starting_structure": "a calculated one from the Materials Project"}, "values": {"gap_slope_with_pressure_meV_per_GPa": -11.8, "gap_slope_with_log_volume_eV": 1.03, "least_direct_gap_slope_with_log_volume_eV": 1.04, "log_moment_slope_with_log_volume": 0.16, "hydrostatic_bulk_modulus_GPa": 87.3}, "ground_state": {"method": "r²SCAN", "program": "The DFT code, and the DFT code for spin–orbit coupling, in r²SCAN's locally collinear form", "energy_above_hull_meV_per_atom": 0, "band_gap_eV": 0.36, "band_gap_with_spin_orbit_eV": 0.44, "magnetic_order": "antiferromagnetic"}, "notes_on_the_results": {"notes": ["With 1% less and more volume (steps of 0.01 in ln V), and the shape and atoms relaxed, in the same magnetic order, the pressure changes by +0.90 and −0.85 GPa, which is a bulk modulus of 87.3 GPa. Each 1% of volume changes a by 0.36% and c by 0.26%.", "The r²SCAN gap changes by −10 meV when squeezed and by +10 meV when stretched, so dE/d ln V is 1.03 eV and dE/dP is −11.8 meV per GPa.", "The gap stays direct, so the least direct gap has nearly the same slope.", "The integral of the spin density's size, which is 0.10 μB per atom, changes by −0.16% when squeezed and by +0.16% when stretched, so d ln m/d ln V is 0.16.", "Spin–orbit coupling may invert the bands, and these values, which leave it out, could then be far off.", "The remaining notes are on the crystal's structure and ground state.", "A distortion to a lower symmetry strains the crystal by up to 0.7% and shifts atoms by up to 0.04 Å, which is averaged out in the structure that is given.", "Without a U, the gap in r²SCAN of a compound with moments on an open d shell can be several times too narrow.", "Spin–orbit coupling takes the ground state's largest spin moment from 0.47 to 0.15 μB.", "The two runs' gaps are 0.44 eV with the coupling and 0.37 eV without it. The gap with the coupling is given as it stands, so its difference from the ground state's own gap includes the change of PAW data. With the coupling, single spins ended up to 78° from their starting order and axis, so its changes include that.", "With spin–orbit coupling, Ir's spin density can point many ways within each atom, and r²SCAN has no unique form for that. The run with it takes the locally collinear form, which follows the spin's direction at each point. The gap and Ir's spin can depend strongly on that choice, and on the code. The projected form, which is the DFT code's default and takes only the spin along one axis, tends to give narrower gaps, and the multicollinear form wider ones. None is known to be the most accurate."]}, "run_times": {"this_property": ["r²SCAN relaxation in a fixed cell, 9 runs (44 atoms, 54 k-points, spin-polarised): from 93 s (1 step) to 12 min (7 steps) on 16 vCPUs, summing to 52 min.", "r²SCAN single point with band energies, 3 runs (44 atoms, 54 k-points, bands at 22 k-points, spin-polarised): 67 s to 2.3 min each on 16 vCPUs (AMD EPYC), summing to 4.7 min.", "Together these used 15 vCPU-hours."]}}